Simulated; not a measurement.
{"formula": "CsGaHfCl6", "space_group": "P-31c", "property": "relaxed structure and formation energy", "method": {"name": "r²SCAN+rVV10", "program": "dft"}, "notes": ["A learned potential took the relaxation's first steps, and DFT finished it. No distortion of lower symmetry was looked for, except any that an order of spins or orbitals brings, so the crystal may be unstable against one.", "The values with spin–orbit coupling rest on a further run, with no atom moved. All the others leave it out.", "The hull is built from a list of measured and predicted phases of these elements, in the same method. Most of those were relaxed by a learned potential and then loosely by DFT, which in a few left the potential's cell as it was.", "In our tests the cohesive energies of 22 transition metals missed by 0.4 eV per atom on average, and a compound carries its elements' errors in proportion.", "The formation energy is relative to bcc Cs, α-Ga, hcp Hf and Cl₂ molecules.", "Our list of phases has no other structure of this formula, so none was compared.", "The gap of a halide in r²SCAN+rVV10 is typically 25 to 35% too narrow, by our tests."], "structure": {"cell": {"a": 7.259, "c": 13.906}, "sites": [["Cs", "2b", 0, 0, 0], ["Ga", "2c", "1/3", "2/3", 0.25], ["Hf", "2d", "2/3", "1/3", 0.25], ["Cl", "12i", 0.0501, 0.3984, 0.6478]], "relaxed_in": "r²SCAN+rVV10", "before_relaxation": {"source": "a calculated one from the Alexandria database", "space_group": "P-31c", "cell": {"a": 7.379, "c": 14.457}, "sites": [["Cs", "2b", 0, 0, 0], ["Ga", "2c", "1/3", "2/3", 0.25], ["Hf", "2d", "2/3", "1/3", 0.25], ["Cl", "12i", 0.0538, 0.4008, 0.6513]]}}, "values": {"formation_energy_eV_per_atom": -1.928, "energy_above_hull_meV_per_atom": 93, "cohesive_energy_eV_per_atom": 3.97, "band_gap_eV": 3.55, "gap_is_direct": false, "least_direct_gap_eV": 3.58, "density_g_per_cm3": 3.11, "volume_Å3_per_atom": 35.25, "magnetic_order": "none", "formation_energy_with_spin_orbit_eV_per_atom": -1.926, "band_gap_with_spin_orbit_eV": 3.45, "least_direct_gap_with_spin_orbit_eV": 3.5, "dimensions_of_bonding": 3, "is_polar": false, "nearest_neighbours_Å": {"Hf–Cl": 2.46, "Ga–Cl": 2.95, "Cs–Cl": 3.42}, "neighbours": {"Cs": "6 Cl at 3.42 Å [CsCl₆ octahedron]", "Ga": "6 Cl at 2.95 Å", "Hf": "6 Cl at 2.46 Å [HfCl₆ octahedron, angles 87 to 93°]", "Cl": "1 Hf at 2.46 Å, 1 Ga at 2.95 Å (Hf–Cl–Ga 101°) and 1 Cs at 3.42 Å"}, "lowest_mixture_of_other_formulas": [{"formula": "CsHf2Cl9", "space_group": "P2/c", "share_of_atoms": 0.444, "formation_energy_eV_per_atom": -2.264, "structure_is_by_analogy": true}, {"formula": "Cs2HfCl6", "space_group": "Fm-3m", "share_of_atoms": 0.333, "formation_energy_eV_per_atom": -2.414, "structure_is_from": "the Materials Project"}, {"formula": "GaCl2", "space_group": "C2/m", "share_of_atoms": 0.167, "formation_energy_eV_per_atom": -1.258, "structure_is_by_analogy": true}, {"formula": "Ga", "share_of_atoms": 0.056}], "energy_above_that_mixture_meV_per_atom": 93}, "notes_on_the_results": {"notes": ["Through its 6 Cl, Ga shares edges with 3 Hf. Through its 6 Cl, Hf shares edges with 3 Ga. That count leaves out Cs.", "The GaCl₂ in the mixture lies 30 meV per atom below a measured form, which is in space group Pnna (COD 2107309).", "No moments survive from a start with parallel spins.", "The band gap is indirect, from K to a point near k = (0.17, 0.17, 0.11). At their nearest, the two edges' k-points lie 0.29 Å⁻¹ apart. The least direct gap lies at a point near k = (0.2, 0.2, 0). Here k is in the reciprocal axes of the conventional cell."], "on_the_method": {"known_error": "On compounds with a large volume per atom in our tests, it missed measured formation enthalpies by 0.06 eV per atom and volumes by 1.7% on average. Its competing phases and elements may have used any of our builds. Put on one zero, their energies agreed within 0.13 meV per atom in nine of ten, but about one magnetic run in fifty ended in another state."}}, "run_times": {"relaxation_and_ground_state": ["The learned potential PET-MAD, first guess at the structure, which DFT may not use (18 atoms): 18 s on 4 vCPUs (AMD EPYC).", "r²SCAN+rVV10 single point (18 atoms, 32 k-points, spin-polarised): 9 s on 16 vCPUs (Intel Xeon).", "r²SCAN+rVV10 single point (18 atoms, 12 k-points): 14 s on 4 vCPUs (Intel Xeon).", "r²SCAN+rVV10 relaxation, 2 runs (18 atoms): 14 s (75 k-points, 2 steps) and 28 s (32 k-points, 7 steps) on 16 vCPUs (Intel Xeon).", "r²SCAN+rVV10 single point with band energies, 2 runs (18 atoms, 32 k-points): 18 s (bands at 42 k-points) and 19 s (bands at 30 k-points) on 16 vCPUs (Intel Xeon).", "r²SCAN+rVV10+SOC single point with band energies (18 atoms, 12 k-points, bands at 11 k-points): 23 s on 16 vCPUs (Intel Xeon).", "Together these used 32 vCPU-minutes."]}}